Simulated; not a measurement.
{"formula": "SrIn2Se2S2", "space_group": "Cccm", "property": "Bader charges", "method": {"name": "r²SCAN+rVV10, with Bader's analysis of the density", "program": "our DFT code", "known_error": "In our tests on over 100 crystals, our DFT code's and VASP's mean charges of an element differed by 0.01 e in the median, and by about 0.3 e at most, in perchlorates, where our DFT code's match a calculation with all the electrons."}, "notes": ["A Bader charge is not an oxidation state: in a salt it's usually smaller, and in an alloy it also counts how the atoms share the space.", "Our own script averages the atoms' charges, and gives any maximum of the density on a bond between two like atoms of a non-metal or metalloid to those atoms.", "The remaining notes are on the crystal's structure and ground state.", "The gap in r²SCAN+rVV10 is typically 20 to 30% too narrow, by our tests."], "values": {"mean_charges_e": {"Sr": 1.57, "In": 1.24, "Se": -0.95, "S": -1.07}, "mean_basin_volumes_Å3": {"Sr": 19.6, "In": 18.6, "Se": 34.6, "S": 31.0}}, "structure": {"cell": {"a": 6.661, "b": 10.644, "c": 10.784}, "sites": [["Sr", "4a", 0, 0, 0.25], ["In", "8l", 0.0028, 0.2769, 0], ["Se", "8k", 0.25, 0.25, 0.318], ["S", "8l", 0.2146, 0.0763, 0]], "relaxed_in": "r²SCAN+rVV10", "starting_structure": "a calculated one, made by putting other elements into a structure from the Materials Project or the Crystallography Open Database and relaxing it with the learned potential PET-OMat"}, "ground_state": {"method": "r²SCAN+rVV10", "program": "our DFT code", "energy_above_hull_meV_per_atom": 13, "magnetic_order": "none"}, "run_times": {"this_property": ["Our DFT code, r²SCAN+rVV10 single point with Bader charges (14 atoms, 108 k-points): 35 s on 4 vCPUs (AMD EPYC)."]}}